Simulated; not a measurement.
{"formula": "Sr3Ge2B6O16", "space_group": "P-1", "property": "point defect", "of": {"defect": "F on O's site", "site": ["O", "2i", 0.1869, 0.3216, 0.9883]}, "method": {"name": "r²SCAN supercell at one k-point, searched from several starting structures in PBEsol, corrected for its size, and set against HSE06's band edges", "program": "VASP 6.6.1, with our DFT code for the band edges and the permittivity, and pydefect 0.10.1 for the correction"}, "notes": ["The remaining notes are on the crystal's structure and ground state.", "The gap in r²SCAN is typically 20 to 30% too narrow, by our tests."], "caution": "Some of these results are doubtful; see the notes after them.", "structure": {"cell": {"a": 5.005, "b": 7.343, "c": 8.483, "alpha": 76.49, "beta": 77.2, "gamma": 89.74}, "sites": [["Sr", "1a", 0, 0, 0], ["Sr", "2i", 0.0967, 0.593, 0.7575], ["Ge", "2i", 0.2991, 0.1856, 0.553], ["B", "2i", 0.2707, 0.7422, 0.3042], ["B", "2i", 0.46, 0.3117, 0.9606], ["B", "2i", 0.4611, 0.0903, 0.2409], ["O", "2i", 0.0293, 0.3074, 0.6406], ["O", "2i", 0.1869, 0.3216, 0.9883], ["O", "2i", 0.266, 0.1827, 0.3535], ["O", "2i", 0.2935, 0.9639, 0.6885], ["O", "2i", 0.3312, 0.9347, 0.2043], ["O", "2i", 0.3748, 0.6112, 0.1974], ["O", "2i", 0.3871, 0.704, 0.454], ["O", "2i", 0.409, 0.7719, 0.9147]], "relaxed_in": "r²SCAN", "starting_structure": "a measured one from the Crystallography Open Database"}, "values": {"host_band_gap_eV": 6.61, "stable_charges": [1, -1], "transition_levels": [{"charges": "+1/-1", "above_valence_band_eV": 4.68, "below_conduction_band_eV": 1.92}], "formation_energy_with_fermi_level_at_valence_band_top_eV": {"+1": -1.96, "0": 3.12, "-1": 7.41}, "formation_energy_with_fermi_level_in_mid_gap_eV": 1.34, "growth_for_these_energies": {"favours_the_defect": "most", "chemical_potentials_from_elements_at_0_K_eV": {"F": -4.07, "O": -2.73}, "in_equilibrium_with": ["elemental Ge", "solid SrB₄O₇ from the Materials Project", "solid SrF₂ from the Materials Project", "solid GeO₂ from the Materials Project"]}, "capture_of_a_carrier": {"charge_before": -1, "captures": "hole", "zero_phonon_line_eV": 4.28, "relaxation_energy_eV": 2.08, "mean_phonon_energy_meV": 98, "huang_rhys_factor": 21.3, "classical_barrier_to_nonradiative_capture_eV": 0.58, "emission_peak_if_radiative_eV": 2.2, "emission_width_at_300_K_eV": 1.09}}, "ground_state": {"method": "r²SCAN", "program": "our DFT code", "energy_above_hull_meV_per_atom": 0, "magnetic_order": "none"}, "notes_on_the_results": {"notes": ["Charges from +1 to −1 were calculated, in a supercell of 108 atoms whose images lie 10.2 Å apart. There, at one mean-value k-point, away from Γ, VASP relaxed twelve defect structures with PBEsol, and then, with r²SCAN, the best at each charge that the defect held. A relaxation stops, often at its first step in the second functional, once it is predicted to gain under 4 meV more in the first or 8 meV in the second, and that gain is counted. One that runs out of steps may have up to 50 meV left. The size correction (after Kumagai and Oba) uses a static permittivity of 7.4 to 9.2 by axis. Of three sites it is on the one that is lowest at a charge of +1, by 0.19 and 0.51 eV in PBEsol. Its other charges were started only there, and on another site its levels may differ. Of the eight sites that O has, only three were calculated.", "Aligned by the mean electrostatic potential, HSE06's valence-band top lies 0.87 eV below r²SCAN's, and its conduction-band bottom 0.36 eV above r²SCAN's, whose gap is 5.38 eV with the supercell's settings. Unless it is said below, a deep level stays put while those edges move, so its depth changes by that edge's shift.", "The level (+1/−1) takes more than one electron at once (negative U), and there the charge 0 lies 0.40 eV higher.", "At a charge of +1, it has 1 B at 1.43 Å, where O had 1 B at 1.34 Å. At a charge of −1, it has 1 B at 2.03 Å and 3 Sr at 2.41 to 2.47 Å, where O had 1 B at 1.34 Å and 3 Sr at 2.52 to 2.56 Å, and lies 0.3 Å off the site, and 2 B atoms have moved 0.6 to 0.7 Å off their sites.", "At a charge of −1 the defect can capture a hole from the valence-band top, which frees 4.28 eV. The atoms then move, by 2.6 amu^½ Å in mass-weighted distance, and give 2.08 eV to phonons, so the emission peaks at 2.20 eV. Of that relaxation, 0.37 eV is the correction for the cell's size, mostly for the ions' polarisation beyond it. The motion and its forces are only those within the cell. By the forces that set off that motion, the phonons' mean energy is 98 meV, and so the Huang–Rhys factor is 21. That makes the band 1.06 eV wide at half its height in the cold, and 1.09 eV at 300 K. The two states' parabolas cross 0.58 eV up, which is the classical barrier to capture without light. Any error in HSE06's gap passes into these energies. This capture is at the level (0/−1), 4.28 eV above the valence-band top and 2.33 eV below the conduction-band bottom. That isn't among the levels above, since the state at a charge of 0 misses being stable by 0.40 eV where it comes nearest. In that state, with one unpaired electron and 39% of the atoms' spin on one B, it has 1 B at 1.55 Å, where O had 1 B at 1.34 Å. Stiff modes rule the phonons' mean energy, so the Huang–Rhys factor is a lower bound. The hole is taken from its band's edge, though by this method it first traps itself in this crystal, by 1.06 eV, which would lower the zero-phonon line by as much. In our tests in GaN, this method's emission peaks were 0.15 to 0.9 eV too low.", "F₂ and O₂ are taken as no richer than at 1000 K and 1 bar, and all else is at 0 K. With the Fermi level less than 1.96 eV above the valence-band top its energy is below zero, so it would form until it had pushed the Fermi level back.", "Only the nearest neighbours are listed, so longer bonds may be left out. HSE06 often makes so wide a gap too narrow, by a few tenths of an eV or, in the widest, by over 2 eV, so levels may lie further from one edge or both than is given, and one just inside the true gap may be missed. The edges' error also passes into the formation energies of charged states, and of those with a shallow or localised carrier."], "on_the_method": {"known_error": "Twenty donors' levels were 0.15 eV from measured ones on average, but the seven deeper than 0.1 eV were 0.4 off and the worst 1.4; formation energies were 0.5 eV off for Schottky and Frenkel pairs, nearly all in halides, and a like calculation of neutral oxygen vacancies was 0.8 eV off."}}, "run_times": {"this_property": ["Our DFT code, r²SCAN single point (27 atoms, 36 k-points): 20 s on 4 vCPUs (Intel Xeon).", "Our DFT code, HSE06 single point with band energies (27 atoms, 24 k-points, bands at 1 k-point): 2.9 min on 16 vCPUs (Intel Xeon).", "Our DFT code, r²SCAN single point with band energies (27 atoms, 72 k-points, bands at 4 k-points): 16 s on 16 vCPUs (Intel Xeon).", "Our DFT code, r²SCAN DFPT Γ-point phonons, permittivity and Born charges with their ground state (27 atoms, 36 k-points, further k-points of its own for the field's response): 73 s on 16 vCPUs (AMD EPYC).", "pydefect, finite-size charge corrections, 12 runs: 2 to 3 s each on 4 vCPUs (Intel Xeon), summing to 27 s.", "Its runs, timed or not, include those on the perfect crystal, and any on an element, but not those behind its hull of competing phases."]}}